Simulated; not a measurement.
{"formula": "Ba4P2O", "space_group": "Cmce", "property": "dielectric response", "method": {"name": "r²SCAN perturbation theory for the field, and r²SCAN+rVV10 finite displacements for the vibrations, at 0 K", "program": "dft", "known_error": "In our tests against measurements, in r²SCAN, electronic permittivities of main-group and closed-shell compounds were typically 4% too high (65 crystals)."}, "notes": ["In our tests on crystals that have gaps under 1.5 eV and no Pb or Bi, the electronic permittivity was up to 40% off.", "The indices and the reflectance, at normal incidence, hold well below the gap and above the vibrations, and the polarisability is by Clausius and Mossotti's relation. A single permittivity is a mean over directions, and the single index and the reflectance follow from the mean electronic permittivity. The principal indices are listed lowest first, and the birefringence is their spread.", "Tensors have x along a and y in the plane of a and b, and a Born tensor is that of the atom at its site's listed position, with a row for each direction of the field. An element's sites are numbered in the structure's order.", "The listed frequencies are harmonic, at Γ and transverse, with each degenerate set given once, and a negative one is imaginary. Stability away from Γ wasn't calculated.", "The remaining notes are on the crystal's structure and ground state.", "The gap in r²SCAN+rVV10 is typically 20 to 30% too narrow, by our tests."], "caution": "Some of these results are doubtful; see the notes after them.", "structure": {"cell": {"a": 7.13, "b": 16.552, "c": 7.447}, "sites": [["Ba", "8e", 0.25, 0.0178, 0.25], ["Ba", "8f", 0, 0.1763, 0.9414], ["P", "8f", 0, 0.1351, 0.5214], ["O", "4a", 0, 0, 0]], "relaxed_in": "r²SCAN+rVV10", "starting_structure": "a calculated one from the Materials Project"}, "values": {"static_permittivity": null, "electronic_permittivity": 7.06, "ionic_permittivity": null, "refractive_index": 2.66, "principal_refractive_indices": [2.571, 2.645, 2.751], "birefringence": 0.18, "reflectance_below_the_gap": 0.205, "electronic_polarisability_Å3_per_formula_unit": 35.1, "static_permittivity_tensor": null, "electronic_permittivity_tensor": [[7.0, 0, 0], [0, 6.61, 0], [0, 0, 7.57]], "born_charges_e": [{"site": "Ba1", "mean": 2.63, "tensor": [[2.74, 0, -0.13], [0, 2.14, 0], [0.03, 0, 3.0]]}, {"site": "Ba2", "mean": 2.47, "tensor": [[2.44, 0, 0], [0, 2.56, 0.27], [0, 0.41, 2.4]]}, {"site": "P", "mean": -3.58, "tensor": [[-3.56, 0, 0], [0, -3.43, -0.3], [0, 0.07, -3.74]]}, {"site": "O", "mean": -3.04, "tensor": [[-3.24, 0, 0], [0, -2.56, 0.07], [0, -0.09, -3.31]]}], "infrared_active_frequencies_cm-1": [22, 35, 61, 72, 92, 100, 106, 111, 122, 127, 150, 190, 201, 210, 249, 251, 397], "permittivity_that_each_adds": null, "other_optical_frequencies_cm-1": [-12, 38, 45, 50, 50, 58, 67, 82, 83, 85, 89, 104, 119, 126, 139, 145, 160, 162, 180, 202, 235, 376], "highest_polar_longitudinal_frequency_cm-1": 397}, "ground_state": {"method": "r²SCAN+rVV10", "program": "dft", "energy_above_hull_meV_per_atom": 0, "magnetic_order": "none"}, "notes_on_the_results": {"notes": ["The least direct gap is only 1.20 eV in r²SCAN, whose gaps are usually too narrow, so the electronic permittivity and the figures that follow from it may be too large. In our tests r²SCAN's ε∞ was 7% above measurement in GaAs, but 29% in Cu₂O, whose band edge has d states.", "The static permittivity is too unsure to count as a result. It rests on a polar vibration so soft, at 35 cm⁻¹, that a small error in the forces would change it by more than a fifth. As calculated, the static permittivity would be 92.7 along a, 104 along b and 23.7 along c, with a mean of 73.5.", "The lowest optical vibration's kinetic energy is 97% Ba, and the highest one's 98% O.", "By site, the lowest vibration's kinetic energy is 95% Ba1.", "The lowest vibration at Γ, at 12i cm⁻¹, is too near zero to tell whether the crystal would distort.", "The structure's symmetry forbids piezoelectricity."]}, "run_times": {"this_property": ["r²SCAN+rVV10 finite-difference Γ-point phonons with their ground state, 2 runs (14 atoms): 1.8 min (75 k-points) and 3.4 min (200 k-points) on 16 vCPUs (AMD EPYC).", "r²SCAN DFPT permittivity and Born charges with their ground state (14 atoms, 75 k-points, 6×6×6 k-mesh for the density and further k-points of its own for the field's response): 89 s on 16 vCPUs (AMD EPYC).", "Together these used 1.8 vCPU-hours."]}}